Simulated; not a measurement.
{"formula": "BaRh2Zn5", "space_group": "Immm", "property": "optical response and colour of a metal", "method": {"name": "r²SCAN", "program": "dft", "known_error": "In our tests on 21 metals, its reflectance near 633 nm missed the measured one by 4 percentage points in the median, but by 19 to 28 in copper, TiN and AuAl₂, and in an earlier test by 38 in VN."}, "notes": ["The spectrum is that of independent particles, without local fields or spin–orbit coupling. The free electrons' damping isn't calculated, but taken as 0.1 eV. The transitions between bands are smeared by 0.1 eV, and their lifetimes, which would smooth peaks and dips, are left out.", "A reflectance is a flat surface's at normal incidence, and the colour is that of its mirror reflection in daylight. They and ε are means over polarisations. The film is free-standing and has that mean ε, and the sunlight is AM1.5G. The sphere is far smaller than the wavelength, and a value for a range is a mean over photon energy.", "The lowest plasmon is taken as the first energy at which ε₁ rises through zero with an ε₂ under 2, or under 5 if that zero is sharp. The strongest peak of energy loss can lie far higher. Over 8 eV ε₁ often grazes zero, so the plasmon can be many eV wide, and another zero could have counted. Its energy hasn't been tested against measurement."], "structure": {"cell": {"a": 4.202, "b": 7.324, "c": 10.422}, "sites": [["Ba", "2a", 0, 0, 0], ["Rh", "4j", 0.5, 0, 0.2679], ["Zn", "2d", 0.5, 0, 0.5], ["Zn", "8l", 0, 0.18, 0.3181]], "relaxed_in": "r²SCAN", "starting_structure": "a calculated one from the Alexandria database"}, "values": {"unscreened_plasma_energy_of_free_electrons_eV": 4.34, "least_unscreened_plasma_energy_over_polarisations_eV": 3.41, "polarisation_of_plasmon_and_onset": "along a", "lowest_plasmon_eV": 10.92, "interband_onset_eV": null, "reflectance_percent": {"450 nm": 55, "550 nm": 58, "633 nm": 64, "650 nm": 64}, "permittivity_at_633_nm": {"ε1": -9.7, "ε2": 14}, "interband_ε2": {"0.5 eV": 61, "0.75 eV": 35, "1 eV": 26, "1.25 eV": 31, "1.5 eV": 23, "2 eV": 13, "3 eV": 6.3, "5 eV": 5.4}, "plasmonic_quality_−ε1/ε2_at_633_nm": 0.67, "colour_CIELAB": {"L*": 81, "a*": 3, "b*": 4, "C*": 5}, "sunlight_absorbed_by_an_opaque_piece_percent": 37, "daylight_through_a_10_nm_film_percent": 34, "width_of_hyperbolic_range_eV": 0.0, "absorption_of_a_small_sphere_in_water_um2_per_um3": {"400 to 700 nm": 26, "700 to 1350 nm": 5.5}, "mean_interband_ε2_from_800_to_2500_nm": 33}, "ground_state": {"method": "r²SCAN", "program": "dft", "energy_above_hull_meV_per_atom": 88, "magnetic_order": "none"}, "notes_on_the_results": {"notes": ["The free electrons' plasma energy is 4.34 eV (5.1 along a, 4.3 along b and 3.4 along c). The plasmon is given for light polarised along a, where the crystal conducts best. That polarisation's ε₁ first rises through zero at 6.04 eV, but with an ε₂ of 2.7 that is too damped to count as a plasmon. With such a loss a zero counts only if its width is under a fifth of its energy, and this one's width is 2.42 eV. The lowest zero that is sharp, or has little loss, is the plasmon at 10.92 eV.", "Up to 8 eV, the mean ε₂ of the transitions between bands has local peaks of 6.6 at 4.8 eV and 4.3 at 7.2 eV. For light polarised along a, the ε₂ of the transitions between bands is already over 1 at 0.3 eV, the lowest energy that is looked at, so no onset is given. A clear window, in which it stays under 1 just above the plasmon, is looked for only where the plasmon lies under 5 eV.", "At 633 nm, by axis, ε is −13 + 15i along a, −11 + 18i along b and −5.5 + 11i along c. Depending on the polarisation, it reflects 70% along a, 66% along b and 57% along c, a contrast of 14 points by the unrounded values.", "The absorption of a small sphere of it in water has no strong, clear peak between 0.5 and 5 eV, but rises to 90 μm² per μm³ by 5 eV. The sphere's plasmon needs ε₁ near −3.5 and a small ε₂.", "From 3.30 eV to 4.85 eV, ε₁ is negative for one polarisation and positive for another, and that is the widest of several such stretches. But to count as hyperbolic it has to be larger in size than ε₂ in both, and no such range is 0.05 eV wide. Within that stretch it comes nearest at 4.43 eV, where ε is −2.3 + 4.5i along a, 0.04 + 3.7i along b and 2.7 + 5.1i along c."]}, "run_times": {"this_property": ["r²SCAN single point with independent-particle optics (8 atoms, 360 k-points, 116 bands, k·p interpolation between the k-points): 91 s on 4 vCPUs (AMD EPYC)."]}}